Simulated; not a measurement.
{"formula": "BaSr3In4", "space_group": "P4/mmm", "property": "plasma frequency and Fermi velocity", "method": {"name": "r²SCAN", "program": "The DFT code and BoltzTraP2 26.3.1", "known_error": "In our tests on 28 metals, its plasma frequencies missed the measured ones by 13% in the median and were mostly too high, most of all in the magnets Fe and FeSn, at 1.7 and 2.6 times the measured."}, "notes": ["BoltzTraP2 interpolated the bands from 3128 irreducible k-points. The sums over the Fermi surface are at 300 K, without spin–orbit coupling. The plasma frequency is Drude's, unscreened. All electrons are taken to have one mean free path λ, which isn't calculated. Correlations that make electrons heavier are left out."], "structure": {"cell": {"a": 5.833, "c": 8.18}, "sites": [["Ba", "1a", 0, 0, 0], ["Sr", "1b", 0, 0, 0.5], ["Sr", "1c", 0.5, 0.5, 0], ["Sr", "1d", 0.5, 0.5, 0.5], ["In", "4i", 0, 0.5, 0.2692]], "relaxed_in": "r²SCAN", "starting_structure": "a calculated one from the Alexandria database"}, "values": {"plasma_frequency_eV": 4.19, "rms_fermi_velocity_1e5_m_per_s": 7.12, "resistivity_times_mean_free_path_1e-16_ohm_m2": 21.8, "lowest_plasma_frequency_eV": 3.48, "highest_plasma_frequency_eV": 4.5, "resistivity_times_mean_free_path_along_best_axis_1e-16_ohm_m2": 18.6, "resistivity_times_mean_free_path_along_worst_axis_1e-16_ohm_m2": 33.4}, "ground_state": {"method": "r²SCAN", "program": "dft", "energy_above_hull_meV_per_atom": 35, "magnetic_order": "none"}, "notes_on_the_results": {"notes": ["The plasma frequency is 4.50 eV in the ab plane and 3.48 along c, with a root mean square of 4.19. On their own k-mesh, these sums have 0.46 states per eV and atom at the Fermi level.", "The resistivity times λ is 18.6 × 10⁻¹⁶ Ω m² in the ab plane and 33.4 along c, with a harmonic mean of 21.8."]}, "run_times": {"this_property": ["r²SCAN single point with band energies, 2 runs (8 atoms, 150 k-points): 16 s (bands at 39 k-points) and 19 s (bands at 84 k-points) on 4 vCPUs (AMD EPYC).", "r²SCAN single point with band energies, 10 runs (8 atoms, 150 k-points): from 9 s (bands at 189 k-points) to 38 s (bands at 1,564 k-points) on 16 vCPUs (AMD EPYC), summing to 3.2 min.", "BoltzTraP2, band interpolation and Boltzmann transport, 6 runs (8 atoms): from 7 s (10 bands, 39 irreducible k-points) to 1.7 min (10 bands, 3,128 irreducible k-points) on 4 vCPUs (AMD EPYC), summing to 2.7 min.", "Together these used 65 vCPU-minutes."]}}